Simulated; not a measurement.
{"formula": "Ca3Al2Si3O12", "space_group": "Ia-3d", "property": "the electronic and static permittivities, Born charges and optical vibrations at Γ", "method": {"name": "the dielectric response, starting from the crystal as relaxed in B3LYP", "program": "our DFT code", "run_in": "B3LYP", "as_run": ["Our DFT code calculated the response to a field and the vibrations at Γ by perturbation theory in B3LYP, for the relaxed crystal. The force constants come from a coarser k-mesh than usual, and are corrected by the change that r²SCAN shows between the two."], "by_quantity": ["birefringence: B3LYP, of the electrons alone, at long wavelengths; in size", "refractive index: B3LYP, of the electrons alone, at long wavelengths"], "in_general": "Perturbation theory gives the electronic permittivity and, except in most magnets, the Born charges. Where it can't take the ground state's functional, another stands in. Harmonic vibrations give the ions' part. Against measurements, r²SCAN's electronic permittivity was typically 5% off (HSE06's 2%), at worst 31% high or 66% low, and the top frequency 3%. Across 120 crystals, r²SCAN's static permittivity was typically 4% off below 20, and 21% above. Our DFT code gives the electrons' response and force constants. A repeat uses VASP. Our own scripts take slopes where runs give only forces or Berry phases, impose symmetry and sum rules, find the modes, and apply Gonze and Lee's formulas."}, "notes": ["Our DFT code calculated the response to a field and the vibrations at Γ by perturbation theory in B3LYP, for the relaxed crystal. The force constants come from a coarser k-mesh than usual, and are corrected by the change that r²SCAN shows between the two."], "structure": {"cell": {"a": 11.926}, "sites": [["Ca", "24c", 0.125, 0, 0.25], ["Al", "16a", 0, 0, 0], ["Si", "24d", 0.375, 0, 0.25], ["O", "96h", 0.0384, 0.0441, 0.6515]], "relaxed_in": "B3LYP", "starting_structure": "a measured one from the Crystallography Open Database"}, "values": {"electronic_permittivity": 2.95, "static_permittivity": 9.2, "refractive_index": 1.718, "birefringence": 0, "lowest_optical_vibration_at_Γ_in_cm⁻¹": 145, "highest_vibration_at_Γ_without_the_longitudinal_shift_in_cm⁻¹": 996, "highest_vibration_at_Γ_with_the_longitudinal_shift_in_cm⁻¹": 996}, "notes_on_the_results": {"notes": ["Electronic permittivity ε∞, with the ions held: 2.95. Well below the gap and above the vibrations, the mean gives a refractive index of 1.718.", "Born charges in e, as means over directions: Ca +2.38 (principal values +2.08, +2.41 and +2.65), Al +3.22 (principal values +2.87, +3.39 and +3.39), Si +3.19, O −1.93 (principal values −2.49, −1.70 and −1.60).", "Static permittivity, with the ions free and the cell held: 9.16. Of the 6.21 that the ions add to the mean, 2.22 comes from the vibration at 423 cm⁻¹ (kinetic energy 44% Al, 34% O and 20% Ca), 1.11 from that at 378 cm⁻¹ (46% Al and 44% O) and 0.68 from that at 176 cm⁻¹ (39% O, 34% Ca, 14% Al and 13% Si). The lowest vibration that adds 0.1 or more is at 145 cm⁻¹ (76% Ca, 12% O and 11% Al), and adds 0.41. The polar vibrations' mean frequency, weighted by what each adds and taken over inverse squares, is 279 cm⁻¹.", "Optical vibrations at Γ, without the longitudinal shift, run from 145 to 996 cm⁻¹, and number 237. The lowest one's kinetic energy is 76% Ca, 12% O and 11% Al, and the highest one's 59% O and 40% Si. With the field that a long polar wave brings, the polar vibrations reach 988 cm⁻¹ at most, so the highest frequency is still the 996 of one that isn't polar."]}, "run_times": {"this_calculation": ["Our DFT code, B3LYP DFPT Γ-point phonons with their ground state (80 atoms, 2×2×2 k-mesh): 2.8 h on 32 vCPUs (Intel Xeon).", "Our DFT code, r²SCAN DFPT Γ-point phonons with their ground state, 2 runs (80 atoms): 39 s (2×2×2 k-mesh) and 2.2 min (3×3×3 k-mesh) on 16 vCPUs (AMD EPYC).", "Our DFT code, B3LYP single point (80 atoms, 2×2×2 k-mesh): 28 s on 16 vCPUs (AMD EPYC).", "Our DFT code, B3LYP DFPT permittivity and Born charges with their ground state (80 atoms, 2×2×2 k-mesh): 5.2 min on 32 vCPUs (AMD EPYC).", "Together these used 93 vCPU-hours."]}}